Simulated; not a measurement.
{"formula": "Zr6Co16Si7", "space_group": "Fm-3m", "property": "magnetic ground state among collinear orders", "method": {"name": "r²SCAN", "program": "dft", "known_error": "On metals of V to Ni other than oxides and halides in our tests, it told rightly whether a magnet has a net moment or is an antiferromagnet in 82 of 96, made strong magnets' net moments 14% too large on average, and gave moments to 13 of 22 that have no magnetic order. Its competing phases and elements may have used one too. Put on one zero, their energies agreed within 0.13 meV per atom in nine of ten, but about one magnetic run in fifty ended in another state."}, "notes": ["The moments are spins alone, and a site's is that within a sphere whose radius is about 0.4 of its atom's shortest bond.", "A label such as Co1 counts that element's sites, in the structure's order.", "r²SCAN can give a metal moments that are too large, or that the real one lacks, and can choose the wrong order."], "caution": "Some of these results are doubtful; see the notes after them.", "structure": {"cell": {"a": 11.376}, "sites": [["Zr", "24e", 0.291, 0, 0], ["Co", "32f", 0.12, 0.12, 0.12], ["Co", "32f", 0.3265, 0.3265, 0.3265], ["Si", "4a", 0, 0, 0], ["Si", "24d", 0, 0.25, 0.25]], "relaxed_in": "r²SCAN", "starting_structure": "a calculated one from the Materials Project"}, "values": {"magnetic_order": "antiferromagnetic", "kind_of_order_is_decided_in_this_method": true, "net_moment_μB_per_formula_unit": 0.0, "site_moments_μB": {"Co1": [0.8, -0.8], "Co2": [1.22, -1.22]}, "list_of_orders": [{"order": "the ground state's order (spins opposed in none of the Co2–Co2 pairs at 2.46 Å, none of the Co1–Co2 pairs at 2.49 Å, all of the Co1–Co1 pairs at 2.74 Å and all of the Co2–Co2 pairs at 3.94 Å)", "energy_meV_per_magnetic_atom": -28}, {"order": "spins opposed in none of the Co2–Co2 pairs at 2.46 Å, none of the Co1–Co2 pairs at 2.49 Å, 2/3 of the Co1–Co1 pairs at 2.74 Å and 2/3 of the Co2–Co2 pairs at 3.94 Å", "energy_meV_per_magnetic_atom": -19.7}, {"order": "spins opposed in none of the Co2–Co2 pairs at 2.46 Å, none of the Co1–Co2 pairs at 2.49 Å, 1/3 of the Co1–Co1 pairs at 2.74 Å and 1/3 of the Co2–Co2 pairs at 3.94 Å", "energy_meV_per_magnetic_atom": -8.2}, {"order": "parallel spins (0.6 to 0.9 μB on Co)", "energy_meV_per_magnetic_atom": 0}, {"order": "spins opposed in all of the Co2–Co2 pairs at 2.46 Å, all of the Co1–Co2 pairs at 2.49 Å, all of the Co1–Co1 pairs at 2.74 Å and all of the Co2–Co2 pairs at 3.94 Å (0.6 to 0.9 μB on only half of the Co)", "energy_meV_per_magnetic_atom": 43}]}, "ground_state": {"method": "r²SCAN", "program": "dft", "energy_above_hull_meV_per_atom": 0}, "notes_on_the_results": {"notes": ["By their coarse meshes of k-points, the list's energies can be several meV off.", "Spins are parallel out to 2.50 Å, and opposed in all of the Co1–Co1 pairs at 2.73 Å and in none at 3.86 Å.", "This is the lowest state found from 55 collinear starts. The list's distances and energies, per Co, are from rougher runs with fewer k-points, on the structure relaxed from parallel spins. With the two compared states relaxed and with the full k-points, this state lies 30 meV per Co below parallel spins. The list leaves out further states, from +25 up."]}}